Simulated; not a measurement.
{"material": "CoAl on GaSb(001)", "family": "semiconductors under one contact", "design": {"semiconductor": "GaSb", "face": "(001)", "contact": "CoAl"}, "name": "CoAl on GaSb(001)", "semiconductor": "GaSb", "semiconductor_face": "(001)", "contact": "CoAl", "contact_structure": "CsCl type", "contact_space_group": "Pm-3m", "spin": "none, so any magnetic order is left out", "terminating_element": null, "segregated_element": null, "method": "Periodic cells of alternating semiconductor and contact, each with two interfaces and its own orientation of the contact, which takes the strain. The learned potential PET-MAD chose each cell's endings and arrangement. Our DFT code then relaxed all but the semiconductor's middle in r²SCAN (PAW, 480 eV). A barrier joins r²SCAN's Fermi level to the bulk's HSE06 band edges through the electrostatic potential in that middle, with spin–orbit coupling in the valence edge. It and the interface energy are means of the cell's two interfaces. The interface energy is against the bulk semiconductor and the strained contact, whose strain energy is the learned potential's, at the chemical potentials given, which are in the middle of any range that is left free, and against the pure element for any added atoms. That with no reservoir has each cell at the potentials that favour it least, of those that the two crystals allow. A relaxation has settled once its forces are under 0.12 eV/Å and the next step promises under 0.03 eV, or once they are under 0.35 eV/Å and two steps have gained under 0.03 eV.", "check_against_measurements": {"summary": "The calculated electron barriers were compared with 84 published values, for cleanly laid metals and a few silicides on 16 semiconductors, and their difference between two semiconductors under one contact was 0.42 eV off (root mean square), or 0.38 eV without two partly finished cases. Diamond, SiC, GaN and ZnO were then set aside, as their barriers had been 0.6 to 1.2 eV off in separate checks of changing the contact, and on the other eleven it was 0.30 eV off, against 0.58 eV for predicting none, with barriers that were 0.16 eV too low on average, and nearly 0.4 eV on ZnS, ZnTe and CdTe. The difference between two contacts on one III–V crystal was worse than predicting none, and so was that between two nitrides or other such compounds on Si or Ge. On Ge, counting a later comparison, six of the seven contacts that were calculated under 0.35 eV measure 0.49 to 0.60. The ordered alloys, InAs, GaSb, AlSb, AlP, BP, BAs, BeTe, CdSe, the polar faces of CdS, compound contacts on any of these but Si and Ge, hole barriers, interface energies and the effect of changing the face are unchecked.", "properties": {"electron barrier": {"bar": "missed, with an error in a change of 0.42 eV, against a bar of 0.40 and 1.50 for predicting no change, once two partly finished cases are counted", "least_change_taken_as_resolved": "0.45 eV"}}, "failed": {"a barrier's change between two contacts on one III–V crystal": "an error in a change of 0.22 eV, against a bar of 0.40 and 0.17 for predicting no change", "a barrier's change between two nitrides or other such compounds on Si or Ge": "an error in a change of 0.36 eV, against a bar of 0.40 and 0.26 for predicting no change"}}, "notes": ["every interface is clean and at 0 K; the search lets the outer 3 to 4 Å of each crystal mix, which for a reactive metal can take up most or all of the contact, as that may be only 11 Å thick", "the search is short and can miss the lowest arrangement, and the barriers have no image lowering or band bending", "the k-mesh is shifted to leave out the zone's centre, so states at a band's very edge aren't sampled; a negative barrier means that the Fermi level lies in the band, and its size is rough", "VASP supplied the band edges' small steps from the k-mesh to the true extrema, and the spin–orbit shift"], "caution": "Some of these results are doubtful; see the notes after them.", "electron_barrier_eV": 0.34, "hole_barrier_eV": 0.2, "hse06_band_gap_eV": 0.54, "interface_energy_J_per_m2": 1.38, "interface_energy_with_no_reservoir_J_per_m2": 1.53, "values_are": "means over the cells", "cells_without_a_result": 0, "barrier_standard_error_eV": 0.16, "barrier_standard_error_is": "from the difference between a cell's two interfaces", "chemical_potentials_against_the_elements_eV": {"Ga": -0.23, "Sb": -0.23, "Co": -0.54, "Al": -0.54}, "cells": [{"contact_face": "(100)", "contact_strains_percent": [-2.9, -2.9], "area_angstrom2": 37.6, "formula": "Al22Co22Ga19Sb16", "electron_barrier_eV": 0.29, "hole_barrier_eV": 0.25, "interface_energy_J_per_m2": 1.33, "k_mesh": [4, 4, 1], "largest_force_eV_per_angstrom": 0.076, "relaxation_settled": true, "thickest_mixed_layer_angstrom": 1.4, "contact_atoms": 44, "contact_atoms_over_3.6_angstrom_from_the_semiconductors": 23, "structure_from_the_learned_potential": {"lattice_angstrom": [[4.336, 4.336, 0.0], [-4.336, 4.336, 0.0], [0.711, -0.393, 38.955]], "species": ["Al", "Al", "Al", "Al", "Al", "Co", "Co", "Co", "Co", "Co", "Al", "Ga", "Al", "Al", "Ga", "Co", "Ga", "Sb", "Sb", "Ga", "Ga", "Sb", "Sb", "Ga", "Ga", "Sb", "Sb", "Ga", "Ga", "Sb", "Sb", "Ga", "Ga", "Sb", "Sb", "Ga", "Ga", "Sb", "Sb", "Ga", "Ga", "Sb", "Sb", "Ga", "Ga", "Sb", "Sb", "Ga", "Co", "Al", "Al", "Al", "Ga", "Al", "Co", "Co", "Co", "Co", "Co", "Al", "Al", "Al", "Al", "Al", "Co", "Co", "Co", "Co", "Co", "Al", "Al", "Al", "Al", "Al", "Co", "Co", "Co", "Co", "Co"], "cartesian_positions_angstrom": [[1.612, 6.298, -15.826], [-0.113, 1.101, -15.822], [-0.982, 7.161, -15.822], [0.747, 3.7, -15.815], [-1.858, 4.566, -15.809], [2.502, 4.574, -14.389], [-1.01, 2.855, -14.357], [1.625, 1.968, -14.347], [-3.599, 3.668, -14.328], [-0.11, 5.419, -14.321], [1.642, 6.274, -12.934], [-0.111, 1.069, -12.928], [0.753, 3.724, -12.929], [-1.878, 4.577, -12.852], [-0.968, 7.154, -12.829], [1.546, 2.076, -11.491], [-0.76, 2.203, -10.704], [2.083, 4.162, -10.109], [-2.125, 4.498, -9.964], [-0.033, 8.6, -8.508], [0.056, 4.424, -8.401], [-0.01, 2.16, -6.957], [0.006, 6.537, -6.858], [-2.168, 2.168, -5.366], [2.168, 2.168, -5.366], [-2.168, 4.336, -3.833], [2.168, 4.336, -3.833], [0.0, 0.0, -2.3], [0.0, 4.336, -2.3], [0.0, 2.168, -0.766], [0.0, 6.504, -0.766], [-2.168, 2.168, 0.766], [2.168, 2.168, 0.766], [-2.168, 4.336, 2.3], [2.168, 4.336, 2.3], [0.0, 0.0, 3.833], [0.0, 4.336, 3.833], [0.0, 2.168, 5.366], [0.0, 6.504, 5.366], [-2.172, 2.212, 6.893], [2.173, 2.126, 6.912], [2.148, 4.35, 8.362], [-2.156, 4.318, 8.518], [4.233, 4.395, 9.948], [0.101, 4.304, 10.024], [-0.196, 6.526, 11.492], [0.18, 2.106, 11.641], [-2.232, 3.539, 12.228], [-2.1, 5.834, 13.018], [-0.285, 6.751, 14.382], [1.474, 3.296, 14.4], [0.572, 0.711, 14.453], [-1.107, 4.175, 14.463], [2.348, 5.935, 14.473], [3.206, 4.182, 15.844], [0.62, 5.032, 15.861], [-2.011, 5.915, 15.876], [-2.901, 3.284, 15.893], [-0.282, 2.455, 15.922], [-0.276, 6.772, 17.341], [1.467, 3.31, 17.345], [0.59, 0.703, 17.347], [-1.146, 4.178, 17.355], [2.327, 5.903, 17.358], [3.195, 4.17, 18.802], [-2.008, 5.909, 18.791], [-2.88, 3.306, 18.805], [0.594, 5.041, 18.802], [-0.272, 2.439, 18.803], [0.592, 0.705, 20.243], [-0.274, 6.774, 20.243], [-1.143, 4.172, 20.242], [2.328, 5.907, 20.242], [1.46, 3.305, 20.244], [3.195, 4.171, 21.681], [-2.008, 5.905, 21.695], [-2.875, 3.305, 21.683], [0.591, 5.039, 21.683], [-0.274, 2.442, 21.682]]}, "structure_relaxed_in_r2scan": {"lattice_angstrom": [[4.336, 4.336, 0.0], [-4.336, 4.336, 0.0], [0.713, -0.381, 38.942]], "species": ["Al", "Al", "Al", "Al", "Al", "Co", "Co", "Co", "Co", "Co", "Al", "Ga", "Al", "Al", "Ga", "Co", "Ga", "Sb", "Sb", "Ga", "Ga", "Sb", "Sb", "Ga", "Ga", "Sb", "Sb", "Ga", "Ga", "Sb", "Sb", "Ga", "Ga", "Sb", "Sb", "Ga", "Ga", "Sb", "Sb", "Ga", "Ga", "Sb", "Sb", "Ga", "Ga", "Sb", "Sb", "Ga", "Co", "Al", "Al", "Al", "Ga", "Al", "Co", "Co", "Co", "Co", "Co", "Al", "Al", "Al", "Al", "Al", "Co", "Co", "Co", "Co", "Co", "Al", "Al", "Al", "Al", "Al", "Co", "Co", "Co", "Co", "Co"], "cartesian_positions_angstrom": [[1.618, 6.29, -15.8], [-0.105, 1.095, -15.801], [-0.976, 7.152, -15.8], [0.753, 3.692, -15.792], [-1.854, 4.555, -15.783], [2.509, 4.566, -14.358], [-1.005, 2.842, -14.307], [1.631, 1.964, -14.316], [-3.591, 3.661, -14.293], [-0.108, 5.41, -14.291], [1.637, 6.262, -12.876], [-0.098, 1.06, -12.889], [0.765, 3.713, -12.9], [-1.87, 4.576, -12.809], [-0.972, 7.148, -12.797], [1.55, 2.077, -11.465], [-0.718, 2.239, -10.671], [2.05, 4.208, -10.142], [-2.143, 4.473, -9.949], [-0.064, 8.603, -8.51], [0.042, 4.421, -8.39], [-0.006, 2.158, -6.953], [0.0, 6.538, -6.854], [-2.168, 2.168, -5.366], [2.168, 2.168, -5.366], [-2.168, 4.336, -3.833], [2.168, 4.336, -3.833], [0.0, 0.0, -2.3], [0.0, 4.336, -2.3], [0.0, 2.168, -0.766], [0.0, 6.504, -0.766], [-2.168, 2.168, 0.766], [2.168, 2.168, 0.766], [-2.168, 4.336, 2.3], [2.168, 4.336, 2.3], [0.0, 0.0, 3.833], [0.0, 4.336, 3.833], [0.0, 2.168, 5.366], [0.0, 6.504, 5.366], [-2.174, 2.203, 6.896], [2.172, 2.12, 6.909], [2.14, 4.335, 8.355], [-2.159, 4.318, 8.52], [4.23, 4.375, 9.935], [0.094, 4.267, 10.031], [-0.175, 6.507, 11.481], [0.125, 2.062, 11.673], [-2.266, 3.578, 12.203], [-2.102, 5.843, 13.003], [-0.28, 6.756, 14.344], [1.479, 3.295, 14.373], [0.586, 0.718, 14.43], [-1.099, 4.191, 14.425], [2.364, 5.935, 14.42], [3.216, 4.186, 15.821], [0.63, 5.038, 15.828], [-2.004, 5.92, 15.849], [-2.888, 3.29, 15.841], [-0.272, 2.462, 15.889], [-0.263, 6.775, 17.318], [1.476, 3.315, 17.326], [0.602, 0.708, 17.328], [-1.139, 4.183, 17.336], [2.336, 5.91, 17.335], [3.208, 4.177, 18.783], [-1.998, 5.914, 18.771], [-2.874, 3.308, 18.784], [0.604, 5.041, 18.782], [-0.267, 2.447, 18.785], [0.606, 0.712, 20.238], [-0.267, 6.774, 20.239], [-1.139, 4.18, 20.237], [2.334, 5.912, 20.238], [1.471, 3.306, 20.237], [3.207, 4.178, 21.688], [-1.999, 5.91, 21.704], [-2.87, 3.308, 21.695], [0.6, 5.037, 21.694], [-0.27, 2.448, 21.691]]}}, {"contact_face": "(100)", "contact_strains_percent": [2.4, 2.4], "area_angstrom2": 75.2, "formula": "Al38Co37Ga36Sb32", "electron_barrier_eV": 0.39, "hole_barrier_eV": 0.15, "interface_energy_J_per_m2": 1.42, "rough_electron_barriers_at_the_semiconductors_upper_and_lower_faces_from_the_field_in_its_middle_eV": [0.71, 0.08], "k_mesh": [4, 4, 1], "largest_force_eV_per_angstrom": 0.058, "relaxation_settled": true, "thickest_mixed_layer_angstrom": 1.3, "contact_atoms": 75, "contact_atoms_over_3.6_angstrom_from_the_semiconductors": 39, "structure_from_the_learned_potential": {"lattice_angstrom": [[8.672, 0.0, 0.0], [0.0, 8.672, 0.0], [1.061, 0.739, 37.65]], "species": ["Al", "Al", "Al", "Al", "Al", "Al", "Al", "Al", "Al", "Co", "Co", "Co", "Co", "Co", "Co", "Co", "Co", "Co", "Ga", "Ga", "Al", "Ga", "Al", "Al", "Al", "Ga", "Al", "Sb", "Sb", "Sb", "Sb", "Ga", "Ga", "Ga", "Ga", "Sb", "Sb", "Sb", "Sb", "Ga", "Ga", "Ga", "Ga", "Sb", "Sb", "Sb", "Sb", "Ga", "Ga", "Ga", "Ga", "Sb", "Sb", "Sb", "Sb", "Ga", "Ga", "Ga", "Ga", "Sb", "Sb", "Sb", "Sb", "Ga", "Ga", "Ga", "Ga", "Sb", "Sb", "Sb", "Sb", "Ga", "Ga", "Ga", "Ga", "Sb", "Sb", "Sb", "Sb", "Ga", "Ga", "Ga", "Sb", "Sb", "Ga", "Ga", "Sb", "Sb", "Co", "Ga", "Al", "Al", "Ga", "Al", "Al", "Al", "Al", "Ga", "Co", "Co", "Co", "Co", "Co", "Co", "Co", "Co", "Co", "Al", "Al", "Al", "Al", "Al", "Al", "Al", "Al", "Al", "Co", "Co", "Co", "Co", "Co", "Co", "Co", "Co", "Co", "Al", "Al", "Al", "Al", "Al", "Al", "Al", "Al", "Al", "Co", "Co", "Co", "Co", "Co", "Co", "Co", "Co", "Co"], "cartesian_positions_angstrom": [[8.001, 2.213, -15.312], [5.076, 2.213, -15.309], [7.996, 5.099, -15.3], [7.997, 7.993, -15.292], [5.079, 7.993, -15.29], [5.08, 5.099, -15.29], [2.201, 5.1, -15.25], [2.202, 7.991, -15.246], [2.201, 2.214, -15.238], [6.539, 3.649, -13.933], [6.538, 0.766, -13.929], [6.534, 6.552, -13.921], [0.751, 0.764, -13.818], [3.652, 0.768, -13.813], [3.657, 3.651, -13.817], [0.75, 3.649, -13.813], [0.738, 6.551, -13.794], [3.672, 6.547, -13.791], [7.96, 2.2, -12.558], [5.117, 2.213, -12.552], [5.156, 7.999, -12.498], [7.92, 5.105, -12.502], [7.915, 8.002, -12.494], [5.162, 5.089, -12.49], [2.2, 7.976, -12.439], [2.219, 5.145, -12.414], [2.197, 2.198, -12.278], [2.174, 4.063, -10.018], [2.175, 0.218, -9.976], [6.491, 5.073, -9.966], [6.516, 7.967, -9.953], [0.042, 4.368, -8.485], [4.288, 4.373, -8.464], [4.298, 8.647, -8.458], [0.05, 8.642, -8.454], [4.309, 6.508, -6.877], [4.384, 2.176, -6.941], [0.029, 6.498, -6.882], [-0.046, 2.175, -6.948], [6.504, 2.168, -5.366], [6.504, 6.504, -5.366], [2.168, 2.168, -5.366], [2.168, 6.504, -5.366], [6.504, 4.336, -3.833], [6.504, 8.672, -3.833], [2.168, 4.336, -3.833], [2.168, 8.672, -3.833], [0.0, 0.0, -2.3], [0.0, 4.336, -2.3], [4.336, 0.0, -2.3], [4.336, 4.336, -2.3], [0.0, 2.168, -0.766], [0.0, 6.504, -0.766], [4.336, 2.168, -0.766], [4.336, 6.504, -0.766], [2.168, 6.504, 0.766], [2.168, 2.168, 0.766], [6.504, 6.504, 0.766], [6.504, 2.168, 0.766], [2.168, 8.672, 2.3], [2.168, 4.336, 2.3], [6.504, 8.672, 2.3], [6.504, 4.336, 2.3], [4.336, 4.336, 3.833], [4.336, 0.0, 3.833], [0.0, 4.336, 3.833], [0.0, 0.0, 3.833], [4.336, 6.504, 5.366], [4.336, 2.168, 5.366], [0.0, 6.504, 5.366], [0.0, 2.168, 5.366], [6.494, 2.106, 6.936], [6.485, 6.527, 6.942], [2.188, 2.11, 6.911], [2.176, 6.57, 6.888], [2.179, 4.354, 8.305], [6.504, 4.318, 8.408], [2.372, 8.649, 8.508], [6.144, -0.0, 8.548], [8.581, 8.616, 9.472], [4.291, 4.419, 9.872], [0.051, 4.368, 9.861], [0.042, 2.075, 11.2], [0.237, 6.583, 11.28], [2.496, 8.177, 11.329], [6.232, 0.682, 11.444], [4.078, 2.322, 11.447], [4.591, 6.404, 11.587], [1.988, 1.423, 12.66], [6.07, 2.917, 13.932], [0.355, 5.887, 13.912], [0.401, 2.891, 13.917], [3.275, 5.823, 13.926], [6.097, 5.868, 13.932], [0.419, 0.062, 13.948], [6.186, 0.041, 13.963], [3.286, 2.972, 13.989], [3.304, 0.039, 14.026], [7.591, 4.392, 15.239], [1.816, 4.418, 15.318], [7.597, 7.295, 15.342], [7.584, 1.498, 15.377], [1.818, 7.254, 15.389], [1.826, 1.516, 15.384], [4.707, 4.395, 15.395], [4.719, 7.308, 15.4], [4.737, 1.489, 15.445], [0.367, 2.962, 16.745], [0.361, 5.831, 16.753], [6.163, 5.838, 16.766], [0.374, 0.057, 16.769], [6.165, 2.959, 16.781], [3.261, 2.956, 16.783], [3.266, 5.839, 16.788], [6.165, 0.053, 16.797], [3.258, 0.056, 16.807], [1.817, 7.282, 18.191], [1.813, 4.396, 18.17], [1.816, 1.509, 18.176], [7.604, 7.28, 18.176], [7.603, 4.396, 18.161], [7.605, 1.508, 18.181], [4.71, 7.283, 18.203], [4.71, 4.396, 18.19], [4.708, 1.504, 18.205], [3.262, 0.059, 19.585], [3.262, 5.84, 19.581], [3.262, 2.951, 19.579], [0.375, 0.059, 19.571], [0.375, 5.841, 19.567], [0.376, 2.95, 19.563], [6.154, 0.059, 19.578], [6.153, 5.84, 19.572], [6.152, 2.95, 19.572], [1.826, 7.284, 20.983], [1.827, 4.395, 20.968], [1.827, 1.504, 20.974], [7.601, 7.284, 20.956], [7.601, 4.395, 20.947], [7.602, 1.505, 20.955], [4.701, 7.284, 20.988], [4.7, 4.396, 20.974], [4.699, 1.504, 20.981]]}, "structure_relaxed_in_r2scan": {"lattice_angstrom": [[8.672, 0.0, 0.0], [0.0, 8.672, 0.0], [1.057, 0.738, 37.628]], "species": ["Al", "Al", "Al", "Al", "Al", "Al", "Al", "Al", "Al", "Co", "Co", "Co", "Co", "Co", "Co", "Co", "Co", "Co", "Ga", "Ga", "Al", "Ga", "Al", "Al", "Al", "Ga", "Al", "Sb", "Sb", "Sb", "Sb", "Ga", "Ga", "Ga", "Ga", "Sb", "Sb", "Sb", "Sb", "Ga", "Ga", "Ga", "Ga", "Sb", "Sb", "Sb", "Sb", "Ga", "Ga", "Ga", "Ga", "Sb", "Sb", "Sb", "Sb", "Ga", "Ga", "Ga", "Ga", "Sb", "Sb", "Sb", "Sb", "Ga", "Ga", "Ga", "Ga", "Sb", "Sb", "Sb", "Sb", "Ga", "Ga", "Ga", "Ga", "Sb", "Sb", "Sb", "Sb", "Ga", "Ga", "Ga", "Sb", "Sb", "Ga", "Ga", "Sb", "Sb", "Co", "Ga", "Al", "Al", "Ga", "Al", "Al", "Al", "Al", "Ga", "Co", "Co", "Co", "Co", "Co", "Co", "Co", "Co", "Co", "Al", "Al", "Al", "Al", "Al", "Al", "Al", "Al", "Al", "Co", "Co", "Co", "Co", "Co", "Co", "Co", "Co", "Co", "Al", "Al", "Al", "Al", "Al", "Al", "Al", "Al", "Al", "Co", "Co", "Co", "Co", "Co", "Co", "Co", "Co", "Co"], "cartesian_positions_angstrom": [[8.009, 2.21, -15.305], [5.075, 2.213, -15.301], [8.001, 5.099, -15.298], [8.001, 7.994, -15.287], [5.083, 7.994, -15.284], [5.082, 5.097, -15.284], [2.208, 5.095, -15.241], [2.205, 7.994, -15.24], [2.205, 2.214, -15.22], [6.546, 3.65, -13.932], [6.539, 0.767, -13.919], [6.538, 6.551, -13.923], [0.76, 0.76, -13.802], [3.65, 0.762, -13.797], [3.653, 3.658, -13.799], [0.758, 3.658, -13.803], [0.742, 6.55, -13.804], [3.679, 6.548, -13.795], [7.957, 2.201, -12.571], [5.127, 2.217, -12.567], [5.149, 7.993, -12.51], [7.929, 5.115, -12.523], [7.928, 7.992, -12.517], [5.162, 5.094, -12.507], [2.207, 7.955, -12.444], [2.223, 5.168, -12.41], [2.202, 2.185, -12.258], [2.173, 4.105, -10.048], [2.178, 0.148, -9.998], [6.481, 5.068, -9.962], [6.504, 7.969, -9.955], [0.045, 4.367, -8.484], [4.28, 4.37, -8.455], [4.294, 8.643, -8.445], [0.054, 8.64, -8.45], [4.311, 6.504, -6.876], [4.379, 2.172, -6.939], [0.021, 6.496, -6.887], [-0.044, 2.174, -6.948], [6.504, 2.168, -5.366], [6.504, 6.504, -5.366], [2.168, 2.168, -5.366], [2.168, 6.504, -5.366], [6.504, 4.336, -3.833], [6.504, 8.672, -3.833], [2.168, 4.336, -3.833], [2.168, 8.672, -3.833], [0.0, 0.0, -2.3], [0.0, 4.336, -2.3], [4.336, 0.0, -2.3], [4.336, 4.336, -2.3], [0.0, 2.168, -0.766], [0.0, 6.504, -0.766], [4.336, 2.168, -0.766], [4.336, 6.504, -0.766], [2.168, 6.504, 0.766], [2.168, 2.168, 0.766], [6.504, 6.504, 0.766], [6.504, 2.168, 0.766], [2.168, 8.672, 2.3], [2.168, 4.336, 2.3], [6.504, 8.672, 2.3], [6.504, 4.336, 2.3], [4.336, 4.336, 3.833], [4.336, 0.0, 3.833], [0.0, 4.336, 3.833], [0.0, 0.0, 3.833], [4.336, 6.504, 5.366], [4.336, 2.168, 5.366], [0.0, 6.504, 5.366], [0.0, 2.168, 5.366], [6.494, 2.112, 6.934], [6.482, 6.546, 6.935], [2.185, 2.112, 6.902], [2.174, 6.562, 6.875], [2.176, 4.352, 8.3], [6.503, 4.335, 8.392], [2.44, 8.644, 8.494], [6.164, 0.01, 8.57], [8.638, 8.648, 9.451], [4.293, 4.385, 9.852], [0.05, 4.368, 9.85], [0.042, 2.094, 11.218], [0.252, 6.58, 11.299], [2.511, 8.198, 11.357], [6.302, 0.729, 11.51], [4.108, 2.329, 11.494], [4.562, 6.326, 11.647], [1.985, 1.439, 12.702], [6.08, 2.925, 13.942], [0.358, 5.886, 13.929], [0.388, 2.891, 13.933], [3.254, 5.815, 13.95], [6.104, 5.848, 13.95], [0.421, 0.077, 13.97], [6.185, 0.036, 13.978], [3.283, 2.966, 14.023], [3.297, 0.048, 14.04], [7.596, 4.392, 15.266], [1.803, 4.413, 15.339], [7.596, 7.291, 15.347], [7.58, 1.508, 15.378], [1.818, 7.257, 15.396], [1.828, 1.513, 15.415], [4.704, 4.391, 15.404], [4.712, 7.308, 15.404], [4.728, 1.48, 15.45], [0.362, 2.954, 16.757], [0.356, 5.837, 16.762], [6.157, 5.836, 16.772], [0.367, 0.057, 16.776], [6.159, 2.961, 16.788], [3.266, 2.956, 16.796], [3.271, 5.836, 16.795], [6.168, 0.05, 16.799], [3.256, 0.053, 16.816], [1.815, 7.278, 18.19], [1.81, 4.396, 18.174], [1.815, 1.509, 18.178], [7.602, 7.279, 18.182], [7.604, 4.395, 18.169], [7.599, 1.507, 18.184], [4.709, 7.284, 18.202], [4.708, 4.394, 18.201], [4.71, 1.502, 18.205], [3.26, 0.057, 19.583], [3.263, 5.84, 19.58], [3.262, 2.949, 19.58], [0.376, 0.058, 19.569], [0.374, 5.842, 19.566], [0.374, 2.947, 19.561], [6.152, 0.056, 19.577], [6.151, 5.84, 19.572], [6.151, 2.95, 19.57], [1.828, 7.283, 20.98], [1.826, 4.395, 20.967], [1.827, 1.505, 20.971], [7.599, 7.284, 20.955], [7.602, 4.392, 20.947], [7.599, 1.507, 20.953], [4.698, 7.285, 20.985], [4.696, 4.395, 20.976], [4.697, 1.503, 20.98]]}}], "notes_on_the_results": {"notes": ["at electron barriers under 0.20 eV the Fermi level is inside r²SCAN's own conduction band, whose electrons may hold the barrier up", "at hole barriers under −0.07 eV the Fermi level is inside r²SCAN's own valence band, whose holes may hold the barrier up", "the search could add or remove atoms at the chemical potentials given, as if from a reservoir, and the interface energy includes what that gained; had the two crystals been their only source, with pure elements left over, the same cells would give 1.53 J/m², or less if those elements reacted in turn", "the calculated gap is 0.2 to 0.4 eV narrower than the measured one"]}, "run_times": ["structure search with the learned potential PET-MAD, 2 runs (79 to 143 atoms): 580 to 938 s each on 16 vCPUs (AMD EPYC).", "r²SCAN relaxation in our DFT code, 2 runs (79 to 143 atoms): 51 to 172 s each on 16 vCPUs (AMD EPYC).", "r²SCAN single point in our DFT code (79 atoms): 253 s on 16 vCPUs (AMD EPYC).", "r²SCAN single point in our DFT code (143 atoms): 244 s on 16 vCPUs (AMD EPYC)."]}